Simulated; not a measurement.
{"formula": "YAgHfS4", "space_group": "Imma", "property": "lattice thermal conductivity", "of": {"temperature_K": 600}, "method": {"name": "the phonons' Boltzmann equation with three-phonon, four-phonon and isotope scattering, and wave-like tunnelling between branches, on forces from r²SCAN", "program": "The DFT code, phono3py 4.13 and FourPhonon 1.3, with our own scripts for the force constants", "known_error": "In our test of r²SCAN near 300 K on 7 crystals with such strongly damped phonons, it was typically a factor of 1.4 from the measured value, and mostly too low."}, "notes": ["The crystal is taken as perfectly ordered, and any mixing of its elements on one kind of site, as in a solid solution, would usually lower the conductivity, and greatly if their masses differ widely.", "The conductivity is a mean over directions, for the perfect lattice as it is at 0 K, whether or not that survives to this temperature.", "The force constants were fitted to the forces in 100 randomly displaced supercells, with Born charges found by perturbation theory with r²SCAN.", "The strongest bonds set the cubic forces' share, which says little of a loosely held atom.", "The carriers' medians are weighted by the heat that each mode carries, and that of the free path needn't be the product of the other two. These medians follow whichever modes still carry the heat, so more scattering can raise them.", "Branches are counted from the lowest at each wavevector.", "The phonons' mesh has 630 wavevectors, and a listed mode's share of the heat is that of all its equivalent wavevectors together. The modes nearest Γ also stand for the longer waves that the mesh misses, so their shares, and those of the lowest frequencies, depend on the mesh. The four-phonon rates are sampled at random, so the lifetime and share of a mode that is scattered mostly that way can be far off.", "Tunnelling between branches is in the conductivity, and is left out of the shares of the heat and of the medians.", "An element's sites are numbered in the order in which the structure lists them.", "Wavevectors q are in the reciprocal axes of the conventional cell.", "The values leave out spin–orbit coupling.", "The remaining notes are on the crystal's structure and ground state.", "r²SCAN puts Cu's and Ag's filled d levels too high, so such a compound's gap is typically 0.6 to 1.1 eV too narrow, and can close."], "caution": "Some of these results are doubtful; see the notes after them.", "structure": {"cell": {"a": 7.56, "b": 7.89, "c": 11.002}, "sites": [["Ag", "4e", 0, 0.25, 0.6291], ["Y", "4a", 0, 0, 0], ["Hf", "4c", 0.25, 0.25, 0.25], ["S", "8h", 0, 0.0276, 0.249], ["S", "8i", 0.2439, 0.25, 0.0198]], "relaxed_in": "r²SCAN", "starting_structure": "a calculated one from the Alexandria database"}, "values": {"conductivity_W_per_m_K": 1.0, "conductivity_by_axis_W_per_m_K": {"a": 1.2, "b": 0.99, "c": 0.98}, "isotopically_pure_conductivity_W_per_m_K": 1.0, "conductivity_in_100_nm_grains_W_per_m_K": 0.84, "conductivity_by_axis_within_one_100_nm_grain_W_per_m_K": {"a": 0.91, "b": 0.83, "c": 0.77}, "frequency_below_which_heat_is_carried_in_100_nm_grains_cm-1": {"50%": 37, "90%": 164}, "percent_of_heat_by_the_lowest_three_branches_in_100_nm_grains": 66, "lattice_thermal_diffusivity_mm2_per_s": 0.6, "isochoric_heat_capacity_MJ_per_m3_K": 1.73, "heat_carriers": {"median_free_path_nm": 20, "median_speed_km_per_s": 2.0, "median_lifetime_ps": 8.4, "percent_of_heat_capacity_that_carries_half_the_heat": 0.42}, "frequency_below_which_heat_is_carried_cm-1": {"50%": 29, "90%": 118}, "percent_of_heat_by_frequency_cm-1": {"0 to 20": 29, "20 to 40": 38, "40 to 60": 10, "60 to 80": 3, "80 to 100": 6, "100 to 120": 4, "120 to 140": 2, "140 to 160": 1, "160 to 180": 2, "180 to 200": 2, "over 200": 4}, "percent_of_heat_by_branch": {"1": 23, "2": 35, "3": 16, "4": 2, "5": 2, "6": 1, "7 to 42": 22}, "modes_that_carry_the_most_heat": [{"branch": 2, "at": "q = (1/9, 0, 0)", "equivalent_wavevectors": 2, "frequency_cm-1": 13, "speed_km_per_s": 2.6, "lifetime_ps": 110, "percent_of_heat": 5.2}, {"branch": 2, "at": "q = (0, 0, 1/5)", "equivalent_wavevectors": 2, "frequency_cm-1": 15, "speed_km_per_s": 2.4, "lifetime_ps": 69, "percent_of_heat": 3.9}, {"branch": 1, "at": "q = (1/9, 1/7, 0)", "equivalent_wavevectors": 4, "frequency_cm-1": 19, "speed_km_per_s": 2.2, "lifetime_ps": 39, "percent_of_heat": 3.0}, {"branch": 3, "at": "q = (1/9, 0, 0)", "equivalent_wavevectors": 2, "frequency_cm-1": 23, "speed_km_per_s": 4.5, "lifetime_ps": 19, "percent_of_heat": 2.9}, {"branch": 2, "at": "q = (1/9, 1/7, 1/5)", "equivalent_wavevectors": 8, "frequency_cm-1": 24, "speed_km_per_s": 2.3, "lifetime_ps": 18, "percent_of_heat": 2.7}, {"branch": 2, "at": "q = (0, 1/7, 0)", "equivalent_wavevectors": 2, "frequency_cm-1": 15, "speed_km_per_s": 2.4, "lifetime_ps": 42, "percent_of_heat": 2.3}, {"branch": 3, "at": "q = (1/9, 0, 1/5)", "equivalent_wavevectors": 4, "frequency_cm-1": 35, "speed_km_per_s": 4.1, "lifetime_ps": 8.4, "percent_of_heat": 2.3}, {"branch": 3, "at": "q = (1/9, 1/7, 0)", "equivalent_wavevectors": 4, "frequency_cm-1": 32, "speed_km_per_s": 4.0, "lifetime_ps": 8.6, "percent_of_heat": 2.1}], "heat_capacity_weighted_anharmonic_linewidth_percent_of_frequency": 6.5, "cubic_forces_at_classical_thermal_displacements_percent_of_harmonic": 28, "four_phonon_percent_of_heat_carrying_phonons_scattering": 16, "tunnelling_percent_of_conductivity": 23}, "ground_state": {"method": "r²SCAN", "program": "dft", "energy_above_hull_meV_per_atom": 0, "magnetic_order": "none"}, "notes_on_the_results": {"notes": ["The conductivity would be 16% higher without four-phonon scattering, and unchanged in the relaxation-time approximation.", "Our own correction for the longest sound waves, which phono3py's mesh samples poorly, gives 13% of the conductivity.", "The grains' walls are taken to scatter every phonon. The conductivity in grains includes 0.24 W/(m K) of tunnelling, which was calculated again with the walls' scattering added to the modes' widths. The values by axis within one grain include tunnelling.", "Tunnelling isn't calculated again for the mean values without four-phonon scattering and with one isotope of each element, but is held at 0.24 W/(m K).", "By the fitted force constants, the lowest optical mode at Γ is 48 cm⁻¹, with 56% of its kinetic energy on Hf, 27% on Y and 17% on S (12% on S2); and the lowest mode of the waves that double the cell, at the zone-boundary point q = (0, 0, 1), is 29 cm⁻¹, with 55% of its kinetic energy on Y, 27% on S (19% on S2) and 18% on Ag. Under 40 cm⁻¹ the fit can be off by tens of cm⁻¹, and can hide a weak instability. A mode can be low because its atoms are heavy, so these shares needn't show which atom is held most loosely.", "At 600 K its phonons are strongly damped. Heat then also shifts their frequencies, which is left out, and can change the value by a third or more.", "A separate calculation of its harmonic spectrum, by frozen waves, found no imaginary mode at its own wavevectors."]}, "run_times": {"this_property": ["Drawing of randomly displaced supercells: 2 s on 4 vCPUs (AMD EPYC).", "r²SCAN single point, 102 runs: from 10 s (42 atoms, 9 k-points) to 39 s (70 atoms, 12 k-points) on 16 vCPUs (AMD EPYC), summing to 33 min.", "r²SCAN single point, 2 runs (42 atoms, 6 k-points): 19 to 23 s each on 4 vCPUs (AMD EPYC).", "r²SCAN DFPT permittivity and Born charges with their ground state (14 atoms, 72 k-points, further k-points of its own for the field's response): 45 s on 16 vCPUs (AMD EPYC).", "phono3py and FourPhonon, phonon Boltzmann transport with three-phonon scattering and randomly sampled four-phonon processes, after a fit of force constants to given forces (14 atoms, 630 three-phonon q-points): 3.7 min on 16 vCPUs (AMD EPYC).", "Together these used 10 vCPU-hours."]}}